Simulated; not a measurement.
{"formula": "In3GaTe4", "space_group": "I-42m", "property": "dielectric response", "method": {"name": "r²SCAN perturbation theory for the field, and r²SCAN+rVV10 finite displacements for the vibrations, at 0 K", "program": "dft", "known_error": "In our tests against measurements, in r²SCAN, electronic permittivities were typically 5% off (81 crystals)."}, "notes": ["HSE06, or a U, can also open a gap in a crystal that is really a metal, and an insulator's response then doesn't apply to it.", "The remaining notes are on the crystal's structure and ground state.", "The ground state's two gaps alone don't show whether spin–orbit coupling has inverted the bands."], "caution": "The crystal's structure or ground state is in some doubt; see the notes after the results.", "structure": {"cell": {"a": 8.437, "c": 6.965}, "sites": [["In", "2a", 0, 0, 0], ["In", "4c", 0, 0.5, 0], ["Ga", "2b", 0, 0, 0.5], ["Te", "8i", 0.1767, 0.1767, 0.2673]], "relaxed_in": "r²SCAN+rVV10", "starting_structure": "a calculated one from the Materials Project"}, "values": {"static_permittivity": null, "electronic_permittivity": null, "ionic_permittivity": null, "refractive_index": null, "principal_refractive_indices": null, "birefringence": null, "reflectance_below_the_gap": null, "electronic_polarisability_Å3_per_formula_unit": null, "static_permittivity_tensor": null, "electronic_permittivity_tensor": null, "born_charges_e": null, "infrared_active_frequencies_cm-1": null, "permittivity_that_each_adds": null, "other_optical_frequencies_cm-1": null, "highest_polar_longitudinal_frequency_cm-1": null}, "ground_state": {"method": "r²SCAN+rVV10", "program": "dft", "energy_above_hull_meV_per_atom": 76, "magnetic_order": "none"}, "notes_on_the_results": {"notes": ["No permittivity is given. In r²SCAN+rVV10 the crystal has no gap, so it screens a steady field completely.", "The crystal has no gap in r²SCAN+rVV10, and a separate run found one of 0.13 eV in HSE06. Band gap in HSE06, with spin–orbit coupling: 0.13 eV, against 0.13 eV without it.", "The remaining notes are on the crystal's structure and ground state.", "The ground state's bands, in r²SCAN+rVV10, touch or overlap only slightly, and that functional can close a real gap."]}}